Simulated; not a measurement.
{"formula": "BeSe", "space_group": "F-43m", "property": "surface energy and band edges", "of": {"face": "(1 1 0)", "termination": "BeSe, with BeSe at 1.82 Å beneath it as cut"}, "method": {"name": "r²SCAN on a slab, with HSE06 for the band edges that are marked so", "program": "dft", "known_error": "In our tests on ten faces, ionisation energies were on average 0.4 eV off in HSE06 and 0.8 in r²SCAN, and up to 1.1 and 1.7 too low (MgO), and seven faces' affinities 0.3 and 0.4 eV off on average, and up to 0.9 and 1.2; the surface energy is untested."}, "notes": ["The band edges are the crystal's own, and leave out the face's states in the gap.", "The cut breaks 10.6 Be–Se (2.24 Å) bonds per nm², for the two new faces together.", "The slab is bare and stoichiometric. A learned potential (PET-OMat) chose its cut and starting positions, from which r²SCAN relaxed it, with its middle held. A reconstruction may have been missed.", "The remaining notes are on the crystal's structure and ground state.", "The gap in r²SCAN is typically 20 to 30% too narrow, by our tests."], "values": {"surface_energy_J_per_m2": 0.57, "ionisation_energy_eV": 6.18, "electron_affinity_eV": 3.06, "ionisation_energy_hse06_eV": 6.47, "electron_affinity_hse06_eV": 2.98, "gap_at_face_eV": 2.83, "empty_surface_states_below_conduction_bottom_eV": 0.29, "tensile_surface_stress_averaged_over_directions_N_per_m": 0.5, "outer_atoms_move_out_from_slab_middle_A": {"Be": -0.42, "Se": 0.11}}, "structure": {"cell": {"a": 5.163}, "sites": [["Be", "4a", 0, 0, 0], ["Se", "4c", 0.25, 0.25, 0.25]], "relaxed_in": "r²SCAN", "starting_structure": "a calculated one from the Materials Project", "slab": {"atoms": 24, "thickness_A": 21.9, "surface_cell": {"a": 3.65, "b": 5.16, "gamma": 90.0}}}, "ground_state": {"method": "r²SCAN", "program": "dft", "energy_above_hull_meV_per_atom": 0, "magnetic_order": "none"}, "run_times": {"this_property": ["The learned potential PET-OMat, screening and relaxations of candidate slabs, 3 runs (at most 128 atoms): from 46 s (1 face) to 77 s (7 faces) on 16 vCPUs (AMD EPYC), summing to 3.0 min.", "r²SCAN relaxation in a fixed cell, 4 runs (cell with vacuum): from 12 s (18 atoms, 20 k-points, 3 steps) to 3.5 min (80 atoms, 6 k-points, 5 steps) on 16 vCPUs (AMD EPYC), summing to 6.9 min.", "r²SCAN single point, 6 runs: from 4 s (2 atoms, 336 k-points) to 27 s (24 atoms, 24 k-points, cell with vacuum) on 4 vCPUs (AMD EPYC), summing to 72 s.", "r²SCAN single point, 7 runs: from 17 s (2 atoms, 5,775 k-points) to 2.5 min (80 atoms, 9 k-points, cell with vacuum) on 16 vCPUs (AMD EPYC), summing to 8.7 min.", "r²SCAN single point with band energies, 2 runs (cell with vacuum): 19 s (24 atoms, 24 k-points, bands at 33 k-points) and 4.2 min (80 atoms, 9 k-points, bands at 20 k-points) on 16 vCPUs (AMD EPYC).", "r²SCAN single point with band energies, 2 runs (2 atoms, bands at 1 k-point): 2 s (5×5×5 k-mesh) and 2 s (6×6×6 k-mesh) on 4 vCPUs (AMD EPYC).", "HSE06 single point with band energies (2 atoms, 5×5×5 k-mesh, bands at 2 k-points): 4 s on 16 vCPUs (AMD EPYC).", "HSE06 single point, 2 runs (cell with vacuum): 34 s (18 atoms, 12 k-points) and 5.4 min (60 atoms, 4 k-points) on 16 vCPUs (AMD EPYC).", "Together these used 7.8 vCPU-hours.", "These runs were for 3 cuts of its faces together."]}}